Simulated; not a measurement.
{"property": "formation energy and charge levels of a defect in a 2D semiconductor or insulator", "host": "monolayer MoTe₂ (2H)", "formula": "MoTe2", "defect": "Ti on a site of Mo beside a vacancy on a site of Te", "symbol": "Ti_Mo–v_Te", "series": ["Atoms on a site of Mo, beside a vacancy on a site of Te, in monolayer MoTe₂, with what is put in changing", "Monolayers with Ti on the site of a cation beside a vacancy on the site of an anion, with the host changing"], "method": "Plane-wave PAW DFT in our DFT code, on a free-standing monolayer that repeats only in its plane, with no symmetry and no vibrations. r²SCAN+rVV10 made 123 rough relaxations in a cell of 36 sites at one k-point, from different sites, remade bonds, random moves and net spins, and from the lowest neutral shapes among 120 relaxations in the learned potential PET-MAD and in another. r²SCAN+rVV10 relaxed the lowest few at each charge in the main cell of 108 sites at Γ, and HSE06, which has no dispersion here, relaxed the lowest few of those, and each charge's shape at the next. r²SCAN+rVV10 also tried HSE06's lowest. rev-vdW-DF2 relaxed only r²SCAN+rVV10's lowest, or failing that HSE06's. Each of these three functionals has its own lattice, which is held. Forces were brought under 0.025 eV/Å. The charges from −2 to +2 were tried. The screened hybrid is a single point on HSE06's structure. It is r²SCAN with a share of exact exchange that follows the sheet's calculated screening, from 5% at short range to 100% at long range. Spin–orbit coupling is only in the values that name it, which are single points with any moment along the normal. Each listed charge's lowest state in the main cell was tested by our DFT code's search for lower electronic states. A charged cell is corrected to a lone defect by our own form of the dielectric-slab correction (after Komsa and others, Phys. Rev. X 4, 031044), with r²SCAN+rVV10's static polarisabilities and the far atoms' potentials.", "lab_check_and_known_error": "This kind missed its lab check for levels, sites and ionisation energies, and passed it for the type of doping. The levels were measured by tunnelling in Mo and W dichalcogenides on substrates, while these sheets are free, and are themselves uncertain by 0.1 to 0.35 eV. With spin–orbit shifts added, HSE06's one-electron levels missed 21 measured depths by 0.30 eV on average (14% of the gap, against a mark of 10%), mostly by being shallower, and ordered 87% of clearly different pairs rightly. Its charge transition levels missed 12 by 0.29 eV (15%), the screened hybrid's by 0.27 (14%), and both ordered only 55% rightly. HSE06 had the measured type of doping in 24 of 26 cases, and the site, shape or spin in 10 of 14, some of them measured on thicker crystals, and two hosts' ionisation energies missed by 3% on average. Before doubtful measurements were set aside those were 25 of 29, 10 of 15 and, for three hosts, 6%. No formation energy was checked against a measurement. In r²SCAN+rVV10, and mostly in Mo and W dichalcogenides, a cell about twice as large moved formation energies and levels by 0.02 eV on average (under 1% of the mean energy or gap), though a shallow carrier's can move by 0.2. In that functional VASP repeated 49 formation energies to 0.02 eV on average (0.7% of their mean size), and 99 levels to under 0.01 eV (0.3% of the gap). In 59 cases from across this kind, a search with three times the starts found an HSE06 state that was over 0.1 eV lower (4% of a typical gap) at 10 of 195 charges, by up to 0.85 eV, though at none in a Mo or W dichalcogenide.", "definitions": "A defect counts as named while its guests stay near their sites and no other atom leaves its own by most of a bond. Other defects of the same atoms, such as swaps, weren't searched in full. Charge transition levels are thermodynamic, between the lowest shapes and spins found at each charge, and include the weakly screened energy of charging a sheet in vacuum. Of the band gaps, only the screened hybrid's and G₀W₀'s have that energy too, so a level just beyond another method's edge (a negative depth) can be inside a free sheet's gap. The screened hybrid's depths can be a few tenths of an eV too large, as its gap is mostly wider than G₀W₀'s and lacks spin–orbit coupling. A substrate or a dielectric would narrow the gap, and make donors and acceptors shallower. A carrier spreads over the cell if its mean weight on the outer half of the atoms is over 60% of that on all. A charge that is only such a carrier isn't counted, and a method that doesn't hold a charge has no value for its levels. A defect that is positive at mid-gap acts as a donor, and one that is negative as an acceptor, while a neutral one may still be a deep trap. There two charges are given where a level lies within 0.1 eV, and a neutral defect's spread carrier counts as given up. The screening length is 2π times the in-plane polarisability. One-electron levels are Kohn–Sham eigenvalues above that method's valence band, aligned by the far atoms with no charge correction. They're among the ten bands on either side of the last filled one, less those that spread over the cell. Without spin or spin–orbit coupling each holds two electrons. HSE06's solid reservoirs have r²SCAN+rVV10's cells, which are scaled to its own minimum unless they hold layers, chains or molecules. In a limit that is rich in one of the host's elements, the monolayer sets the other's, and no further compound is considered. A method in which the monolayer is unstable against its elements has no such limits. Heights count from the bent sheet, and nearest atoms are in Å from the defect's middle, with z along the normal. Moments are Hirshfeld's. A small v is a vacancy.", "notes": ["Ti_Mo–v_Te(0) is counted, in r²SCAN+rVV10 and the runs that start from it, with a net spin of 0 μB.", "Ti_Mo–v_Te(0) has another spin within 0.05 eV in HSE06, so its spin is undecided.", "Ti_Mo–v_Te(-1) is counted, in r²SCAN+rVV10 and the runs that start from it, with another shape. There: One Ti lies 0.11 Å along the normal and 0.14 Å sideways from a site of Mo, with 5 Te at 2.69 (×2) and 2.71 (×3) Å and 6 Mo at 3.45 (×2), 3.53 (×2) and 3.71 (×2) Å. A site of Te is empty, and around it Mo–Mo is 3.56 Å, against 3.54 Å in the perfect sheet. The two sites are 2.71 Å apart.", "Ti_Mo–v_Te(-1) has opposed moments in HSE06, which favours them, so it may be a broken-symmetry stand-in for the true spin state. Its largest moment is 0.8 μB there, and 0.5 in r²SCAN+rVV10.", "Ti_Mo–v_Te(-2) has another spin within 0.05 eV in HSE06, so its spin is undecided.", "Ti_Mo–v_Te(-2) has opposed moments in HSE06, which favours them, so it may be a broken-symmetry stand-in for the true spin state. Its largest moment is 1.2 μB there, and 0.6 in r²SCAN+rVV10."], "host_values": {"lattice_constants_Å": {"HSE06": [3.512], "r²SCAN+rVV10": [3.54], "rev-vdW-DF2": [3.538]}, "bonds_in_HSE06_Å": {"Mo–Te": [2.7]}, "band_gap_eV": {"HSE06": 1.57, "screened hybrid": 1.9, "r²SCAN+rVV10": 1.17, "rev-vdW-DF2": 1.11, "r²SCAN+rVV10 with spin–orbit coupling": 1.04, "G₀W₀ from r²SCAN, on HSE06's structure": 1.67}, "valence_band_from_the_vacuum_eV": {"HSE06": -5.22, "screened hybrid": -5.4, "r²SCAN+rVV10": -5.08, "rev-vdW-DF2": -5.08, "r²SCAN+rVV10 with spin–orbit coupling": -4.95}, "static_screening_length_in_r²SCAN+rVV10_Å": 67.6, "carriers_trapped_by_the_perfect_sheet": {"about": "In the same cells and methods, the sheet with no defect was searched for a pair of holes or of electrons that traps itself, from joined atoms and broken bonds, and in HSE06 for a single carrier, from a few distortions. A positive depth means that they are lower trapped than in the band, and a negative one that the state is metastable. No barrier to trapping was calculated, and none of this was checked against a measurement.", "states": [{"carriers": "an electron", "structure_in_HSE06": "No bond is made or broken. The largest moment is 0.78 μB, on Mo.", "transition": "(0/-1)", "below_the_conduction_band_eV": {"HSE06": -0.06, "screened hybrid": 0.02}}, {"carriers": "two electrons", "structure_in_HSE06": "No bond is made or broken. The largest moment is 0.80 μB, on Mo.", "transition": "(0/-2)", "below_the_conduction_band_eV": {"HSE06": -0.33, "screened hybrid": -0.24}}]}, "formation_energy_eV_per_formula_unit": {"HSE06": -1.0, "r²SCAN+rVV10": -0.66, "rev-vdW-DF2": -0.53}}, "formation_energy_when_neutral_eV": {"caution": "Some of these results are doubtful; see the notes after them.", "from hcp Ti, bcc Mo and solid Te (P3_121)": {"HSE06": 1.51, "r²SCAN+rVV10": 1.49, "rev-vdW-DF2": 1.59}, "on the two limits": "They are lower bounds, since a guest's own compounds with the host's elements may form first, which can raise them by several eV.", "Mo-rich, with Ti from hcp Ti": {"HSE06": 1.01, "r²SCAN+rVV10": 1.16, "rev-vdW-DF2": 1.32}, "Te-rich, with Ti from hcp Ti": {"HSE06": 0.51, "r²SCAN+rVV10": 0.83, "rev-vdW-DF2": 1.06}, "notes_on_the_results": {"caution": ["At the charge 0, r²SCAN+rVV10 has another shape or spin than HSE06, and rev-vdW-DF2 starts from that."]}}, "energy_to_part_it_into_its_two_neutral_defects_eV": {"HSE06": 0.54, "r²SCAN+rVV10": 0.46, "rev-vdW-DF2": 0.38}, "charge_with_the_Fermi_level_at_mid_gap": {"HSE06": "0 or -1", "screened hybrid": "0 or -1", "r²SCAN+rVV10": "0 or -1", "rev-vdW-DF2": "0 or -1"}, "charges_stable_within_the_gap": {"HSE06": [1, 0, -1, -2], "screened hybrid": [1, 0, -1, -2]}, "charge_transition_levels": [{"transition": "(+2/+1)", "from_the_vacuum_eV": {"HSE06": -5.65, "screened hybrid": -5.59, "r²SCAN+rVV10": -5.62, "rev-vdW-DF2": -5.6, "r²SCAN+rVV10 with spin–orbit coupling": -5.59}, "above_the_valence_band_eV": {"HSE06": -0.43, "screened hybrid": -0.19, "r²SCAN+rVV10": -0.55, "rev-vdW-DF2": -0.52, "r²SCAN+rVV10 with spin–orbit coupling": -0.64}, "below_the_conduction_band_eV": {"HSE06": 2.0, "screened hybrid": 2.09, "r²SCAN+rVV10": 1.72, "rev-vdW-DF2": 1.63, "r²SCAN+rVV10 with spin–orbit coupling": 1.68}}, {"transition": "(+1/0)", "caution": "Some of these results are doubtful; see the notes after them.", "from_the_vacuum_eV": {"HSE06": -4.94, "screened hybrid": -4.88, "r²SCAN+rVV10": -4.96, "rev-vdW-DF2": -5.02, "r²SCAN+rVV10 with spin–orbit coupling": -4.93}, "above_the_valence_band_eV": {"HSE06": 0.27, "screened hybrid": 0.51, "r²SCAN+rVV10": 0.12, "rev-vdW-DF2": 0.06, "r²SCAN+rVV10 with spin–orbit coupling": 0.01}, "below_the_conduction_band_eV": {"HSE06": 1.3, "screened hybrid": 1.39, "r²SCAN+rVV10": 1.06, "rev-vdW-DF2": 1.05, "r²SCAN+rVV10 with spin–orbit coupling": 1.02}, "notes_on_the_results": {"caution": ["At the charge 0, r²SCAN+rVV10 has another shape or spin than HSE06, and rev-vdW-DF2 starts from that."]}}, {"transition": "(0/-1)", "from_the_vacuum_eV": {"HSE06": -4.42, "screened hybrid": -4.36, "r²SCAN+rVV10": -4.39, "rev-vdW-DF2": -4.48, "r²SCAN+rVV10 with spin–orbit coupling": -4.36}, "above_the_valence_band_eV": {"HSE06": 0.79, "screened hybrid": 1.04, "r²SCAN+rVV10": 0.68, "rev-vdW-DF2": 0.6, "r²SCAN+rVV10 with spin–orbit coupling": 0.59}, "below_the_conduction_band_eV": {"HSE06": 0.78, "screened hybrid": 0.87, "r²SCAN+rVV10": 0.49, "rev-vdW-DF2": 0.5, "r²SCAN+rVV10 with spin–orbit coupling": 0.45}, "notes_on_the_results": {"caution": ["At the charge 0, r²SCAN+rVV10 has another shape or spin than HSE06, and rev-vdW-DF2 starts from that. At the charge -1, r²SCAN+rVV10 has another shape or spin than HSE06, and rev-vdW-DF2 starts from that."]}}, {"transition": "(-1/-2)", "caution": "Some of these results are doubtful; see the notes after them.", "from_the_vacuum_eV": {"HSE06": -3.83, "screened hybrid": -4.05, "r²SCAN+rVV10": -3.89, "rev-vdW-DF2": -4.0, "r²SCAN+rVV10 with spin–orbit coupling": -3.87}, "above_the_valence_band_eV": {"HSE06": 1.39, "screened hybrid": 1.35, "r²SCAN+rVV10": 1.19, "rev-vdW-DF2": 1.08, "r²SCAN+rVV10 with spin–orbit coupling": 1.08}, "below_the_conduction_band_eV": {"HSE06": 0.18, "screened hybrid": 0.56, "r²SCAN+rVV10": -0.02, "rev-vdW-DF2": 0.02, "r²SCAN+rVV10 with spin–orbit coupling": -0.04}, "notes_on_the_results": {"caution": ["At the charge -1, r²SCAN+rVV10 has another shape or spin than HSE06, and rev-vdW-DF2 starts from that."]}}], "agreement_of_the_methods": "HSE06, r²SCAN+rVV10 and rev-vdW-DF2 agree on the sign of the formation energy from the elements, and span 0.10 eV, or 6% of the largest. HSE06, screened hybrid, r²SCAN+rVV10 and rev-vdW-DF2 agree on its charge at mid-gap, though a level lies close to there. From the vacuum, the 4 functionals' (+2/+1) levels span 0.06 eV, or 4% of HSE06's gap. From the vacuum, the 4 functionals' (+1/0) levels span 0.14 eV, or 9% of HSE06's gap. From the vacuum, the 4 functionals' (0/-1) levels span 0.12 eV, or 8% of HSE06's gap. From the vacuum, the 4 functionals' (-1/-2) levels span 0.22 eV, or 14% of HSE06's gap.", "states": [{"charge": 2, "method": "HSE06", "net_spin_μB": 0, "structure": "One Te lies in the sheet's middle plane, bridging two atoms, with 2 Mo at 2.56 and 2.99 Å and 1 Ti at 2.78 Å. One Mo lies in the sheet's middle plane, in a hollow, with 2 Mo at 2.66 Å and 7 Te at 2.71 (×4), 2.92 (×2) and 2.99 Å. One Ti lies 0.45 Å sideways from a site of Mo, with 5 Te at 2.62 (×2), 2.69 (×2) and 2.78 Å and 4 Mo at 3.07, 3.15, 3.49 and 3.66 Å. A site of Te is empty. A site of Te is empty. A site of Mo is empty, and around it Te–Te is 3.59 (×2) and 3.95 (×2) Å, against 3.51 and 3.57 Å in the perfect sheet. Of the host's atoms, these have drawn together: Mo–Mo from 3.51 to 3.12 Å.", "Bader_charges_e": ["Te -0.55", "Mo +0.66", "Ti +1.43"], "one_electron_levels_in_the_gap_eV": {"HSE06": ["0.59: empty, 62% on Mo, 33% on Te, 6% on Ti", "0.88: empty, 58% on Mo, 33% on Te, 9% on Ti", "1.08: empty, 53% on Mo, 34% on Te, 12% on Ti", "1.30: empty, 67% on Mo, 28% on Te, 5% on Ti", "1.44: empty, 67% on Mo, 33% on Te"], "r²SCAN+rVV10 with spin–orbit coupling": ["0.18 (×2): empty", "0.43 (×2): empty", "0.54 (×2): empty", "0.83 (×2): empty", "0.88 (×2): empty"]}, "charge_correction_eV": 2.53, "nearest_atoms": ["Te 0.48 0.19 0.00", "Mo -2.14 1.63 0.00", "Ti 0.86 -2.56 0.00", "Mo 2.85 1.17 0.00", "Te 2.59 -3.09 1.89", "Te 2.59 -3.09 -1.89", "Mo -2.47 4.27 0.00", "Mo -4.61 0.63 0.00", "Te -1.00 -3.19 1.85", "Te -1.00 -3.19 -1.85", "Te -0.76 3.10 1.80", "Te -0.77 3.10 -1.80", "Te -2.77 -0.30 1.79", "Te -2.77 -0.30 -1.79", "Te -4.19 2.83 1.69", "Te -4.19 2.83 -1.68", "Mo 2.56 -5.12 0.00", "Mo -0.87 -5.20 0.00", "Mo 4.30 -2.00 0.00", "Te 4.32 -0.04 1.85", "Te 4.32 -0.04 -1.86", "Te 2.64 3.03 1.90", "Te 2.64 3.03 -1.90", "Mo -2.80 -2.35 0.00", "Mo 1.07 4.09 0.00", "Te 0.86 -6.19 1.80", "Te 0.86 -6.19 -1.80"]}, {"charge": 1, "method": "HSE06", "net_spin_μB": 1, "structure": "One Te lies in the sheet's middle plane, with 2 Mo at 2.56 and 2.93 Å and 1 Ti at 2.72 Å. One Mo lies in the sheet's middle plane, in a hollow, with 2 Mo at 2.66 Å and 7 Te at 2.71 (×4), 2.91 (×2) and 2.93 Å. One Ti lies 0.38 Å sideways from a site of Mo, with 5 Te at 2.62 (×2) and 2.71 (×3) Å and 4 Mo at 3.11, 3.23, 3.41 and 3.70 Å. A site of Te is empty. A site of Te is empty. A site of Mo is empty, and around it Te–Te is 3.59 (×2) and 3.95 (×2) Å, against 3.51 and 3.57 Å in the perfect sheet.", "largest_moments_μB": ["Mo 0.71", "Mo 0.19", "Mo 0.18", "Mo -0.15", "Mo -0.14", "Mo -0.08", "Mo 0.07"], "Bader_charges_e": ["Te -0.58", "Mo +0.66", "Ti +1.43"], "one_electron_levels_in_the_gap_eV": {"HSE06": ["0.07: up, filled, 64% on Mo, 30% on Te, 6% on Ti", "0.96: up, empty, 62% on Mo, 30% on Te, 8% on Ti", "1.11: up, empty, 50% on Mo, 38% on Te, 12% on Ti", "1.30: up, empty, 67% on Mo, 28% on Te, 5% on Ti", "1.43: up, empty, 67% on Mo, 33% on Te", "1.51: up, empty, 76% on Mo, 24% on Te", "0.78: down, empty, 62% on Mo, 31% on Te, 7% on Ti", "0.94: down, empty, 62% on Mo, 33% on Te, 5% on Ti", "1.30: down, empty, 69% on Mo, 27% on Te, 5% on Ti", "1.39: down, empty, 59% on Mo, 29% on Te, 12% on Ti", "1.44: down, empty, 62% on Mo, 34% on Te"], "r²SCAN+rVV10 with spin–orbit coupling": ["0.01: filled", "0.34: empty", "0.48 (×2): empty", "0.58: empty", "0.76: empty", "0.84 (×2): empty", "0.88 (×2): empty", "1.02: empty"]}, "charge_correction_eV": 0.64, "nearest_atoms": ["Te 0.40 0.17 0.00", "Mo -2.15 1.62 0.00", "Ti 0.91 -2.51 0.00", "Mo 2.80 1.08 0.00", "Te 2.60 -3.10 1.90", "Te 2.60 -3.10 -1.90", "Mo -2.48 4.26 0.00", "Mo -4.61 0.62 0.00", "Te -0.77 3.10 1.80", "Te -0.78 3.10 -1.80", "Te -0.97 -3.19 -1.83", "Te -2.77 -0.31 1.80", "Te -2.77 -0.31 -1.79", "Te -0.97 -3.19 1.83", "Te -4.20 2.82 1.69", "Te -4.20 2.82 -1.68", "Mo 2.58 -5.13 0.00", "Mo -0.87 -5.21 0.00", "Mo 4.28 -2.03 0.00", "Te 4.35 -0.06 1.84", "Te 4.35 -0.06 -1.84", "Te 2.67 3.01 1.84", "Te 2.67 3.02 -1.85", "Mo -2.79 -2.35 0.00", "Mo 1.03 4.09 0.00", "Te 0.88 -6.20 1.79", "Te 0.88 -6.20 -1.79"], "next_states_found": [{"higher_by_eV": {"HSE06": 0.42}, "net_spin_μB": 3, "structure": "One Ti lies 0.14 Å along the normal and 0.27 Å sideways from a site of Mo, with 5 Te at 2.66 (×2), 2.70 (×2) and 2.75 Å and 4 Mo at 3.28 (×2) and 3.56 (×2) Å. A site of Te is empty, and around it Mo–Mo is 3.60 Å, against 3.51 Å in the perfect sheet. The two sites are 2.71 Å apart."}, {"higher_by_eV": {"HSE06": 0.42}, "net_spin_μB": 1, "structure": "One Ti lies 0.17 Å along the normal and 0.44 Å sideways from a site of Mo, with 5 Te at 2.61, 2.64, 2.70, 2.73 and 2.75 Å and 4 Mo at 3.08, 3.23, 3.39 and 3.71 Å. A site of Te is empty, and around it Mo–Mo is 3.73 Å, against 3.51 Å in the perfect sheet. The two sites are 2.70 Å apart. Its moments are opposed (a broken-symmetry state), so this isn't a true gap between multiplets."}]}, {"charge": 0, "method": "HSE06", "net_spin_μB": 2, "structure": "One Te lies in the sheet's middle plane, with 2 Mo at 2.56 and 2.93 Å and 1 Ti at 2.72 Å. One Mo lies in the sheet's middle plane, in a hollow, with 2 Mo at 2.66 Å and 7 Te at 2.70 (×4), 2.91 (×2) and 2.93 Å. One Ti lies 0.40 Å sideways from a site of Mo, with 5 Te at 2.67 (×4) and 2.72 Å and 4 Mo at 3.21 (×2), 3.55 and 3.61 Å. A site of Te is empty. A site of Te is empty. A site of Mo is empty, and around it Te–Te is 3.58 (×2) and 3.94 (×2) Å, against 3.51 and 3.57 Å in the perfect sheet.", "largest_moments_μB": ["Mo 0.80", "Mo 0.63", "Mo 0.26", "Mo 0.18", "Ti 0.17", "Mo -0.11", "Mo 0.08"], "Bader_charges_e": ["Te -0.57", "Mo +0.67", "Ti +1.44"], "one_electron_levels_in_the_gap_eV": {"HSE06": ["0.08: up, filled, 65% on Mo, 30% on Te, 5% on Ti", "0.19: up, filled, 61% on Mo, 33% on Te, 6% on Ti", "1.15: up, empty, 50% on Mo, 37% on Te, 13% on Ti", "1.32: up, empty, 70% on Mo, 28% on Te", "1.48: up, empty, 66% on Mo, 33% on Te", "1.54: up, empty, 66% on Mo, 29% on Te, 5% on Ti", "0.07: down, filled, 65% on Mo, 30% on Te", "0.79: down, empty, 65% on Mo, 29% on Te, 6% on Ti", "1.30: down, empty, 69% on Mo, 28% on Te", "1.42: down, empty, 56% on Mo, 31% on Te, 13% on Ti", "1.46: down, empty, 61% on Mo, 25% on Te, 14% on Ti", "1.49: down, empty, 64% on Mo, 34% on Te"], "r²SCAN+rVV10 with spin–orbit coupling": ["0.17 (×2): filled", "0.51 (×2): empty", "0.81 (×2): empty", "0.90 (×4): empty"]}, "nearest_atoms": ["Te 0.42 0.17 0.00", "Mo -2.13 1.62 0.00", "Ti 0.82 -2.52 0.00", "Mo 2.80 1.12 0.00", "Mo -2.45 4.26 0.00", "Mo -4.59 0.63 0.00", "Te 2.63 -3.11 1.86", "Te 2.63 -3.11 -1.86", "Te -0.97 -3.21 -1.86", "Te -0.97 -3.20 1.86", "Te -0.74 3.10 1.79", "Te -0.74 3.10 -1.79", "Te -2.74 -0.30 1.79", "Te -2.74 -0.30 -1.79", "Te -4.18 2.83 1.68", "Te -4.18 2.83 -1.68", "Mo 2.70 -5.13 0.00", "Mo -0.97 -5.21 0.00", "Mo 4.33 -2.02 0.00", "Te 4.36 -0.04 1.83", "Te 4.36 -0.04 -1.83", "Te 2.69 3.02 1.86", "Te 2.69 3.02 -1.86", "Mo -2.79 -2.35 0.00", "Mo 1.07 4.08 0.00", "Te 0.88 -6.16 -1.74", "Te 0.88 -6.16 1.74"], "next_states_found": [{"higher_by_eV": {"HSE06": 0.01}, "net_spin_μB": 0, "structure": "One Te lies in the sheet's middle plane, with 2 Mo at 2.57 and 2.89 Å and 1 Ti at 2.69 Å. One Mo lies in the sheet's middle plane, in a hollow, with 2 Mo at 2.66 Å and 7 Te at 2.71 (×4), 2.89 and 2.91 (×2) Å. One Ti lies 0.33 Å sideways from a site of Mo, with 5 Te at 2.62 (×2), 2.69 and 2.73 (×2) Å and 4 Mo at 3.16, 3.31, 3.33 and 3.73 Å. A site of Te is empty. A site of Te is empty. A site of Mo is empty, and around it Te–Te is 3.57, 3.60 and 3.95 (×2) Å, against 3.51 and 3.57 Å in the perfect sheet."}, {"higher_by_eV": {"HSE06": 0.2}, "net_spin_μB": 4, "structure": "One Te lies in the sheet's middle plane, with 1 Ti at 2.62 Å and 2 Mo at 2.69 and 2.98 Å. One Mo lies in the sheet's middle plane, in a hollow, with 2 Mo at 2.66 Å and 7 Te at 2.70 (×4), 2.92 (×2) and 2.98 Å. One Ti lies 0.37 Å sideways from a site of Mo, with 5 Te at 2.62, 2.64 (×2) and 2.70 (×2) Å and 4 Mo at 3.22, 3.32, 3.51 and 3.67 Å. A site of Te is empty. A site of Te is empty. A site of Mo is empty, and around it Te–Te is 3.59, 3.61 and 3.93 (×2) Å, against 3.51 and 3.57 Å in the perfect sheet."}]}, {"charge": -1, "method": "HSE06", "net_spin_μB": 1, "structure": "One Te lies in the sheet's middle plane, with 2 Mo at 2.57 and 2.90 Å and 1 Ti at 2.70 Å. One Mo lies in the sheet's middle plane, in a hollow, with 2 Mo at 2.66 Å and 7 Te at 2.70 (×4) and 2.91 (×3) Å. One Ti lies 0.34 Å sideways from a site of Mo, with 5 Te at 2.65 (×2) and 2.69 (×3) Å and 4 Mo at 3.23, 3.30, 3.44 and 3.69 Å. A site of Te is empty. A site of Te is empty. A site of Mo is empty, and around it Te–Te is 3.57, 3.59 and 3.94 (×2) Å, against 3.51 and 3.57 Å in the perfect sheet.", "largest_moments_μB": ["Mo 0.84", "Mo 0.74", "Mo -0.48", "Mo -0.24", "Mo 0.18", "Mo -0.10", "Mo -0.09"], "Bader_charges_e": ["Te -0.59", "Mo +0.67", "Ti +1.44"], "one_electron_levels_in_the_gap_eV": {"HSE06": ["0.23: up, filled, 61% on Mo, 33% on Te, 5% on Ti", "0.26: up, filled, 64% on Mo, 31% on Te, 5% on Ti", "1.29: up, empty, 52% on Mo, 36% on Te, 12% on Ti", "1.36: up, empty, 71% on Mo, 27% on Te", "1.52: up, empty, 65% on Mo, 34% on Te", "0.30: down, filled, 65% on Mo, 29% on Te, 6% on Ti", "1.35: down, empty, 71% on Mo, 28% on Te", "1.50 (×2): down, empty, 64% on Mo, 29% on Te, 8% on Ti"], "r²SCAN+rVV10 with spin–orbit coupling": ["0.10: filled", "0.13: filled", "0.50: empty", "0.65: empty"]}, "charge_correction_eV": 0.63, "nearest_atoms": ["Te 0.38 0.17 0.00", "Mo -2.14 1.61 0.00", "Ti 0.88 -2.48 0.00", "Mo 2.78 1.10 0.00", "Te 2.63 -3.14 1.88", "Te 2.63 -3.14 -1.88", "Mo -4.60 0.62 0.00", "Mo -2.47 4.25 0.00", "Te -0.95 -3.20 1.83", "Te -0.95 -3.20 -1.83", "Te -0.75 3.08 1.78", "Te -0.75 3.08 -1.78", "Te -2.76 -0.31 1.80", "Te -2.76 -0.31 -1.80", "Te -4.19 2.82 1.68", "Te -4.19 2.82 -1.68", "Mo 2.71 -5.14 0.00", "Mo -0.97 -5.21 0.00", "Mo 4.30 -2.05 0.00", "Te 4.36 -0.06 1.81", "Te 4.36 -0.06 -1.81", "Te 2.69 3.02 1.85", "Te 2.69 3.02 -1.85", "Mo -2.81 -2.35 0.00", "Mo 1.05 4.09 0.00", "Te 0.88 -6.17 1.73", "Te 0.88 -6.17 -1.73"], "next_states_found": [{"higher_by_eV": {"HSE06": 0.09}, "net_spin_μB": 1, "structure": "One Ti lies 0.11 Å along the normal and 0.16 Å sideways from a site of Mo, with 5 Te at 2.67 (×2) and 2.70 (×3) Å and 6 Mo at 3.41 (×2), 3.51 (×2) and 3.72 (×2) Å. A site of Te is empty, and around it Mo–Mo is 3.55 Å, against 3.51 Å in the perfect sheet. The two sites are 2.70 Å apart."}, {"higher_by_eV": {"HSE06": 0.15}, "net_spin_μB": 3, "structure": "One Te lies in the sheet's middle plane, with 1 Ti at 2.61 Å and 2 Mo at 2.68 and 2.97 Å. One Mo lies in the sheet's middle plane, in a hollow, with 2 Mo at 2.66 Å and 7 Te at 2.70 (×4), 2.92 (×2) and 2.97 Å. One Ti lies 0.34 Å sideways from a site of Mo, with 5 Te at 2.61 and 2.67 (×4) Å and 4 Mo at 3.28, 3.30 and 3.58 (×2) Å. A site of Te is empty. A site of Te is empty. A site of Mo is empty, and around it Te–Te is 3.58 (×2) and 3.94 (×2) Å, against 3.51 and 3.57 Å in the perfect sheet."}]}, {"charge": -2, "method": "HSE06", "net_spin_μB": 0, "structure": "One Ti lies 0.09 Å along the normal and 0.05 Å sideways from a site of Mo, with 5 Te at 2.68 (×2) and 2.71 (×3) Å and 6 Mo at 3.51 (×4) and 3.64 (×2) Å. A site of Te is empty, and around it Mo–Mo is 3.62 Å, against 3.51 Å in the perfect sheet. The two sites are 2.71 Å apart.", "largest_moments_μB": ["Mo -1.21", "Mo 1.21", "Mo 0.37", "Mo -0.37"], "Bader_charges_e": ["Ti +1.42"], "one_electron_levels_in_the_gap_eV": {"HSE06": ["0.04: up, filled, 63% on Mo, 32% on Te", "0.12: up, filled, 70% on Mo, 24% on Te, 6% on Ti", "0.18: up, filled, 53% on Mo, 34% on Te, 13% on Ti", "0.27: up, filled, 60% on Mo, 29% on Te, 10% on Ti", "0.04: down, filled, 63% on Mo, 32% on Te", "0.12: down, filled, 70% on Mo, 24% on Te, 6% on Ti", "0.18: down, filled, 53% on Mo, 34% on Te, 13% on Ti", "0.27: down, filled, 60% on Mo, 29% on Te, 10% on Ti"], "r²SCAN+rVV10 with spin–orbit coupling": ["0.05 (×2): filled", "0.11 (×2): filled", "0.19 (×2): filled"]}, "charge_correction_eV": 2.61, "nearest_atoms": ["Ti 0.00 -1.04 0.15", "Te -1.73 -1.95 -1.73", "Te 1.73 -1.95 -1.73", "Te 1.78 -2.04 1.89", "Te -1.78 -2.04 1.89", "Te 0.00 1.05 1.86", "Mo 1.81 2.12 0.16", "Mo -1.81 2.12 0.16", "Te 3.42 1.04 -1.73", "Te -3.42 1.04 -1.73", "Te 1.71 4.02 -1.73", "Te -1.71 4.02 -1.73", "Mo 1.81 -4.04 0.03", "Mo -1.81 -4.04 0.03", "Mo 3.52 -0.96 0.06", "Mo -3.52 -0.96 0.06"], "next_states_found": [{"higher_by_eV": {"HSE06": 0.03}, "net_spin_μB": 2, "structure": "One Ti lies 0.09 Å along the normal and 0.17 Å sideways from a site of Mo, with 5 Te at 2.67 (×2) and 2.70 (×3) Å and 4 Mo at 3.41 (×2) and 3.51 (×2) Å. A site of Te is empty, and around it Mo–Mo is 3.87 Å, against 3.51 Å in the perfect sheet. The two sites are 2.71 Å apart. Its moments are opposed (a broken-symmetry state), so this isn't a true gap between multiplets."}, {"higher_by_eV": {"HSE06": 0.2}, "net_spin_μB": 2, "structure": "One Te lies in the sheet's middle plane, with 1 Ti at 2.61 Å and 2 Mo at 2.69 and 2.96 Å. One Mo lies in the sheet's middle plane, in a hollow, with 2 Mo at 2.66 Å and 7 Te at 2.69 (×4), 2.92 (×2) and 2.96 Å. One Ti lies 0.30 Å sideways from a site of Mo, with 5 Te at 2.61, 2.66 (×2) and 2.68 (×2) Å and 4 Mo at 3.30, 3.34, 3.50 and 3.64 Å. A site of Te is empty. A site of Te is empty. A site of Mo is empty, and around it Te–Te is 3.57, 3.59 and 3.92 (×2) Å, against 3.51 and 3.57 Å in the perfect sheet. Its moments are opposed (a broken-symmetry state), so this isn't a true gap between multiplets."}]}], "lowest_neutral_shapes_of_the_search": [{"method": "r²SCAN+rVV10, roughly, in the small cell", "above_the_lowest_eV": 0.0, "net_spin_μB": 0, "structure": "One Te lies in the sheet's middle plane, bridging two atoms, with 2 Mo at 2.57 and 2.96 Å and 1 Ti at 2.69 Å. One Mo lies in the sheet's middle plane, in a hollow, with 2 Mo at 2.65 and 2.67 Å and 7 Te at 2.71 (×4) and 2.95 (×3) Å. One Ti lies 0.33 Å sideways from a site of Mo, with 5 Te at 2.68 (×3) and 2.70 (×2) Å and 4 Mo at 3.29, 3.34, 3.50 and 3.67 Å. A site of Te is empty. A site of Te is empty. A site of Mo is empty, and around it Te–Te is 3.66, 3.71 and 3.89 (×2) Å, against 3.54 and 3.59 Å in the perfect sheet. Of the host's atoms, these have drawn together: Mo–Mo from 3.54 to 3.15 Å."}, {"method": "r²SCAN+rVV10, roughly, in the small cell", "above_the_lowest_eV": 0.19, "net_spin_μB": 2, "structure": "One Te lies 1.79 Å inwards and 0.09 Å sideways from a site of Te, with 2 Mo at 2.55 and 2.61 Å and 1 Ti at 2.67 Å. One Ti lies 0.69 Å sideways from a site of Mo, with 5 Te at 2.64 (×2), 2.67 and 2.69 (×2) Å and 4 Mo at 2.97, 3.07, 3.46 and 3.61 Å. A site of Te is empty, and around it Mo–Mo is 4.40 Å, against 3.54 Å in the perfect sheet. Of the host's atoms, these have drawn together: Mo–Mo from 3.54 to 3.09 Å (×2)."}, {"method": "r²SCAN+rVV10, roughly, in the small cell", "above_the_lowest_eV": 0.19, "net_spin_μB": 0, "structure": "One Ti lies 0.14 Å along the normal and 0.48 Å sideways from a site of Mo, with 5 Te at 2.67 (×3) and 2.69 (×2) Å and 4 Mo at 3.19 (×2) and 3.50 (×2) Å. A site of Te is empty, and around it Mo–Mo is 3.95 Å, against 3.54 Å in the perfect sheet. The two sites are 2.71 Å apart."}, {"method": "r²SCAN+rVV10, roughly, in the small cell", "above_the_lowest_eV": 0.2, "net_spin_μB": 2, "structure": "One Ti lies 0.11 Å along the normal and 0.23 Å sideways from a site of Mo, with 5 Te at 2.65, 2.68, 2.73 (×2) and 2.74 Å and 4 Mo at 3.30, 3.41, 3.44 and 3.63 Å. A site of Te is empty, and around it Mo–Mo is 3.64 Å, against 3.54 Å in the perfect sheet. The two sites are 2.71 Å apart."}], "run_times": ["r²SCAN+rVV10 single point in our DFT code (36 atoms): 14 s on 4 vCPUs (AMD EPYC).", "r²SCAN+rVV10 rough relaxations of the search, up to eight in turn, in our DFT code, 27 runs (35 atoms): 50 to 811 s each on 4 vCPUs (AMD EPYC, Intel Xeon).", "relaxations with a learned potential, and not DFT (35 atoms): 12 s on one shared H100.", "relaxations with the learned potential PET-MAD, and not DFT (35 atoms): 59 s on 16 vCPUs (AMD EPYC).", "r²SCAN+rVV10 single point in our DFT code, 7 runs (107 to 108 atoms): 43 to 259 s each on 16 vCPUs (AMD EPYC, Intel Xeon 6975P-C).", "r²SCAN+rVV10 relaxation in our DFT code, 23 runs (107 atoms): 143 to 673 s each on 16 vCPUs (AMD EPYC, Intel Xeon 6975P-C, Intel Xeon Platinum 8259CL).", "HSE06 single point in our DFT code (108 atoms): 14 s on one H100.", "HSE06 relaxation in our DFT code, 22 runs (107 atoms): 14 to 44 s each on one H100.", "HSE06 search for a lower electronic state in our DFT code, 7 runs (107 atoms): 61 to 173 s each on one H100.", "r²SCAN+rVV10 search for a lower electronic state in our DFT code, 6 runs (107 atoms): 775 to 1,271 s each on 16 vCPUs (Intel Xeon 6975P-C, Intel Xeon Platinum 8259CL).", "screened hybrid single point in our DFT code (108 atoms): 31 s on one H200.", "screened hybrid single point with a search for a lower electronic state in our DFT code, 5 runs (107 atoms): 57 to 192 s each on one H100.", "rev-vdW-DF2 single point in our DFT code (108 atoms): 26 s on 16 vCPUs (AMD EPYC).", "rev-vdW-DF2 relaxation with a search for a lower electronic state in our DFT code, 5 runs (107 atoms): 128 to 387 s each on 16 vCPUs (Intel Xeon 6975P-C).", "r²SCAN+rVV10 spin–orbit single point in our DFT code (108 atoms): 15 s on one H200.", "r²SCAN+rVV10 spin–orbit single point with a search for a lower electronic state in our DFT code, 5 runs (107 atoms): 23 to 71 s each on one H100."]}